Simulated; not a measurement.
{"formula": "Y2NiGa3", "space_group": "Pmm2", "property": "relaxed structure and formation energy", "method": {"name": "r²SCAN", "program": "dft", "known_error": "On alloys and other crystals with few anions or none in our tests, it missed measured formation enthalpies by 0.05 eV per atom and volumes by 1.5% on average. Its competing phases and elements may have used any of our builds. Put on one zero, their energies agreed within 0.13 meV per atom in nine of ten, but about one magnetic run in fifty ended in another state."}, "notes": ["A learned potential took the relaxation's first steps, and DFT finished it. No distortion of lower symmetry was looked for, except any that an order of spins or orbitals brings, so the crystal may be unstable against one.", "The hull is built from a list of measured and predicted phases of these elements, in the same method. Most of those were relaxed by a learned potential and then loosely by DFT, which in a few left the potential's cell as it was.", "In our tests the cohesive energies of 22 transition metals missed by 0.4 eV per atom on average, and a compound carries its elements' errors in proportion.", "The states at the Fermi level are averaged over about 0.1 eV.", "A label such as Y1 counts that element's sites, in the structure's order.", "The formation energy is relative to hcp Y (ferromagnetic in r²SCAN, unlike the real metal; the moments lower that metal by about 40 meV per Y atom), ferromagnetic fcc Ni and α-Ga."], "caution": "Some of these results are doubtful; see the notes after them.", "values": {"formation_energy_eV_per_atom": -0.703, "energy_above_hull_meV_per_atom": 34, "cohesive_energy_eV_per_atom": 4.27, "band_gap_eV": 0.0, "states_at_fermi_level_per_eV_per_atom": 0.5, "unenhanced_sommerfeld_coefficient_mJ_per_K2_per_mol_of_atoms": 1.17, "density_g_per_cm3": 6.34, "volume_Å3_per_atom": 19.47, "magnetic_order": "none", "dimensions_of_bonding": 3, "is_polar": true, "nearest_neighbours_Å": {"Ni–Ga": 2.42, "Ga–Ga": 2.53, "Y–Ga": 2.96, "Y–Ni": 2.96}, "neighbours": {"Y1": "2 Ni at 2.96 Å, 10 Ga (4 at 3.05, 4 at 3.13 and 2 at 3.28 Å) and 2 Y at 3.68 Å", "Y2": "8 Ga (2 at 2.96, 4 at 3.08 and 2 at 3.18 Å), 4 Ni at 3.05 Å and 2 Y at 3.68 Å", "Ni": "3 Ga at 2.42 Å and 6 Y (2 at 2.96 and 4 at 3.05 Å)", "Ga1": "1 Ni at 2.42 Å, 2 Ga at 2.53 Å and 6 Y (4 at 3.08 and 2 at 3.28 Å)", "Ga2": "2 Ni at 2.42 Å, 1 Ga at 2.53 Å and 6 Y (2 at 2.96 and 4 at 3.05 Å)", "Ga3": "3 Ga at 2.53 Å and 6 Y (4 at 3.13 and 2 at 3.18 Å)"}, "shortest_distances_of_other_pairs_Å": {"Ni–Ni": 3.68}, "lowest_mixture_of_other_formulas": [{"formula": "YNiGa2", "space_group": "Cmmm", "share_of_atoms": 0.667, "formation_energy_eV_per_atom": -0.708, "structure_is_by_analogy": true}, {"formula": "YGa", "space_group": "Cmcm", "share_of_atoms": 0.333, "formation_energy_eV_per_atom": -0.764, "structure_is_from": "the Materials Project"}], "energy_above_that_mixture_meV_per_atom": 24}, "structure": {"cell": {"a": 3.675, "b": 4.265, "c": 7.45}, "sites": [["Y", "1a", 0, 0, 0], ["Y", "1b", 0, 0.5, 0.4682], ["Ni", "1c", 0.5, 0, 0.3116], ["Ga", "1c", 0.5, 0, 0.6358], ["Ga", "1d", 0.5, 0.5, 0.1568], ["Ga", "1d", 0.5, 0.5, 0.8173]], "relaxed_in": "r²SCAN", "before_relaxation": {"source": "a calculated one from the Alexandria database", "space_group": "Pmm2", "cell": {"a": 3.676, "b": 4.295, "c": 7.534}, "sites": [["Y", "1a", 0, 0, 0], ["Y", "1b", 0, 0.5, 0.4716], ["Ni", "1c", 0.5, 0, 0.3153], ["Ga", "1c", 0.5, 0, 0.6395], ["Ga", "1d", 0.5, 0.5, 0.1591], ["Ga", "1d", 0.5, 0.5, 0.8197]]}}, "notes_on_the_results": {"notes": ["The crystal lies 34 meV per atom above another structure of this formula, one built by analogy with a form of Lu₂CoGa₃, in space group P6_3/mmc. That structure has a formation energy of −0.737 eV per atom and 19.1 Å³ per atom, and is listed with 24 atoms in its primitive cell. On its own mesh of k-points, that structure's gap is zero in r²SCAN.", "The YNiGa₂ in the mixture lies 14 meV per atom below a measured form, which is in space group Cmcm (COD 1523101).", "No lower state came from starting with parallel or opposed spins."]}, "run_times": {"relaxation_and_ground_state": ["The learned potential PET-OMat, first guess at the structure, which DFT may not use (6 atoms): 8 s on 4 vCPUs (Intel Xeon).", "r²SCAN single point, 12 runs: from 11 s (6 atoms, 280 k-points, light settings) to 57 s (12 atoms, 140 k-points, spin-polarised, light settings) on 4 vCPUs (Intel Xeon), summing to 5.8 min.", "r²SCAN relaxation (6 atoms, 320 k-points, 6 steps): 31 s on 4 vCPUs (Intel Xeon).", "r²SCAN relaxation (6 atoms, 792 k-points, 5 steps): 9 s on 16 vCPUs (AMD EPYC).", "r²SCAN single point with band energies (6 atoms, 392 k-points, bands at 324 k-points): 7 s on 16 vCPUs (AMD EPYC).", "Together these used 30 vCPU-minutes."]}}